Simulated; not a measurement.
{"formula": "SrGd2O4", "space_group": "Pnma", "property": "core-level binding energy in X-ray photoemission", "of": {"line": "Sr 3d5/2"}, "method": {"name": "HSE06 without the valence electrons' spin–orbit coupling, with a core electron taken out of one atom in a supercell of 84 atoms, and the valence electrons relaxed (ΔSCF)", "program": "dft", "known_error": "In our tests without moments, this calculation in HSE06 put 15 measured lines of elements past Ti too low by 0.4 to 2.8 eV, so only differences between one element's crystals should be set against measurements."}, "notes": ["The spins were started in the crystal's antiferromagnetic order.", "The hole leaves the supercell charged. The DFT code adds 0.41 eV for its periodic images, with the electrons' permittivity of 4.4 to 4.7 that it gives in PBEsol.", "Counted from the valence band's top, an energy tells as much of that top as of the atom's charge, and a spectrum that is counted from the Fermi level would lie higher.", "The energies are the calculation's own, with no measured line to set their scale. In the supercell, the DFT code's search for a lower state of the electrons was off. Satellites, vibrations and surfaces are left out.", "The remaining notes are on the crystal's structure and ground state.", "The gap in r²SCAN is typically 20 to 30% too narrow, by our tests.", "r²SCAN can choose the wrong magnetic order, or give one to a crystal that really has none."], "values": {"binding_energy_from_the_valence_band_top_eV": 129.7, "counted_from": "the valence band's top"}, "structure": {"cell": {"a": 10.13, "b": 3.47, "c": 12.055}, "sites": [["Sr", "4c", 0.2507, 0.25, 0.1487], ["Gd", "4c", 0.4177, 0.25, 0.3888], ["Gd", "4c", 0.4255, 0.25, 0.8876], ["O", "4c", 0.0094, 0.25, 0.284], ["O", "4c", 0.1302, 0.25, 0.5185], ["O", "4c", 0.2145, 0.25, 0.8195], ["O", "4c", 0.4274, 0.25, 0.5793]], "relaxed_in": "r²SCAN", "starting_structure": "a measured one from the Crystallography Open Database"}, "ground_state": {"method": "r²SCAN", "program": "dft", "energy_above_hull_meV_per_atom": 0, "magnetic_order": "antiferromagnetic"}, "notes_on_the_results": {"notes": ["The same calculation in plain r²SCAN gives 131.82 eV. Part of that difference is the core's own, and alike in all of the element's crystals."]}, "run_times": {"this_property": ["HSE06 single point (28 atoms, 12 k-points, spin-polarised): 82 s on 16 vCPUs (AMD EPYC).", "PBEsol DFPT permittivity and Born charges with their ground state (28 atoms, 24 k-points, further k-points of its own for the field's response, spin-polarised): 97 s on 16 vCPUs (AMD EPYC).", "pydefect, image-charge correction: 1 s on 4 vCPUs (AMD EPYC).", "HSE06 ΔSCF core-level binding energy from a ground state and a core-hole run (84 atoms, 4 k-points, spin-polarised): 34 min on 32 vCPUs (Intel Xeon).", "r²SCAN single point (28 atoms, 12 k-points, spin-polarised): 35 s on 4 vCPUs (AMD EPYC).", "r²SCAN ΔSCF core-level binding energy from a ground state and a core-hole run (84 atoms, 4 k-points, spin-polarised): 3.9 min on 16 vCPUs (AMD EPYC).", "Together these used 20 vCPU-hours."]}}